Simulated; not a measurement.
{"formula": "Ti2V11", "space_group": "R-3m", "property": "relaxed structure and formation energy", "method": {"name": "r²SCAN", "program": "dft", "known_error": "On magnetic metals in our tests, it missed measured formation enthalpies by 0.08 eV per atom and volumes by 2% on average. Its competing phases and elements may have used any of our builds. Put on one zero, their energies agreed within 0.13 meV per atom in nine of ten, but about one magnetic run in fifty ended in another state."}, "notes": ["A learned potential took the relaxation's first steps, and DFT finished it. No distortion of lower symmetry was looked for, except any that an order of spins or orbitals brings, so the crystal may be unstable against one.", "The hull is built from a list of measured and predicted phases of these elements, in the same method. Most of those were relaxed by a learned potential and then loosely by DFT, which in a few left the potential's cell as it was.", "In our tests the cohesive energies of 22 transition metals missed by 0.4 eV per atom on average, and a compound carries its elements' errors in proportion.", "The states at the Fermi level are averaged over about 0.1 eV.", "A label such as V1 counts that element's sites, in the structure's order.", "The formation energy is relative to ω-Ti (lower in r²SCAN than its usual form) and bcc V.", "Our list of phases has no other structure of this formula, so none was compared.", "r²SCAN can give a metal moments that are too large, or that the real one lacks, and can choose the wrong order."], "structure": {"cell": {"a": 4.875, "c": 26.998}, "sites": [["Ti", "6c", 0, 0, 0.1669], ["V", "3a", 0, 0, 0], ["V", "6c", 0, 0, 0.351], ["V", "6c", 0, 0, 0.4554], ["V", "18h", 0.1642, 0.8358, 0.7402]], "relaxed_in": "r²SCAN", "before_relaxation": {"source": "a calculated one from the Open Quantum Materials Database", "space_group": "R-3m", "cell": {"a": 4.877, "c": 26.35}, "sites": [["Ti", "6c", 0, 0, 0.1666], ["V", "3a", 0, 0, 0], ["V", "6c", 0, 0, 0.3516], ["V", "6c", 0, 0, 0.4575], ["V", "18h", 0.1638, 0.8362, 0.7405]]}}, "values": {"formation_energy_eV_per_atom": 0.087, "energy_above_hull_meV_per_atom": 94, "cohesive_energy_eV_per_atom": 4.59, "band_gap_eV": 0.0, "states_at_fermi_level_per_eV_per_atom": 1.06, "unenhanced_sommerfeld_coefficient_mJ_per_K2_per_mol_of_atoms": 2.51, "density_g_per_cm3": 5.88, "volume_Å3_per_atom": 14.25, "magnetic_order": "ferrimagnetic", "kind_of_order_is_decided_in_this_method": true, "net_moment_μB_per_formula_unit": 1.48, "dimensions_of_bonding": 3, "is_polar": false, "nearest_neighbours_Å": {"V–V": 2.4, "Ti–Ti": 2.81}, "neighbours": {"Ti": "3 Ti at 2.81 Å and 12 V (3 at 2.87, 3 at 2.90 and 6 at 3.06 Å)", "V1": "12 V (6 at 2.45 and 6 at 2.85 Å) [icosahedron]", "V2": "16 V at 2.82 to 2.97 Å", "V3": "8 V (1 at 2.41, 6 at 2.77 and 1 at 2.82 Å) and 6 Ti at 3.06 Å", "V4": "10 V at 2.40 to 2.87 Å and 2 Ti at 2.87 and 2.90 Å [icosahedron]"}, "lowest_mixture_of_other_formulas": [{"formula": "V", "share_of_atoms": 0.538}, {"formula": "TiV2", "space_group": "I4/mmm", "share_of_atoms": 0.462, "formation_energy_eV_per_atom": -0.016, "structure_is_from": "Alexandria"}], "energy_above_that_mixture_meV_per_atom": 94}, "run_times": {"relaxation_and_ground_state": ["The learned potential PET-OMat, first guess at the structure, which DFT may not use (13 atoms): 14 s on 4 vCPUs (Intel Xeon).", "r²SCAN single point (13 atoms, 50 k-points, spin-polarised): 43 s on 4 vCPUs (Intel Xeon).", "r²SCAN single point (26 atoms, 128 k-points, spin-polarised, light settings): 61 s on 16 vCPUs (AMD EPYC).", "r²SCAN relaxation (13 atoms, 256 k-points, spin-polarised, 8 steps): 25 s on 16 vCPUs (AMD EPYC).", "r²SCAN single point, 12 runs (13 atoms, 256 k-points, light settings): from 14 s to 68 s (spin-polarised) on 4 vCPUs, summing to 6.5 min.", "r²SCAN single point, 4 runs (spin-polarised): from 14 s (13 atoms, 500 k-points) to 33 s (26 atoms, 128 k-points, light settings) on 16 vCPUs (AMD EPYC), summing to 89 s.", "r²SCAN single point with band energies (13 atoms, 500 k-points, bands at 150 k-points, spin-polarised): 28 s on 16 vCPUs (AMD EPYC).", "Together these used 84 vCPU-minutes."]}}